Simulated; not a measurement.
{"formula": "Bi6Cr2O15", "space_group": "Ccc2", "property": "surface energy and band edges", "of": {"face": "(1 0 0)", "termination": "half a plane of O, with O at 0.13 Å and O at 0.61 Å beneath it as cut"}, "method": {"name": "r²SCAN on a slab, with HSE06 for the band edges that are marked so", "program": "dft", "known_error": "In our tests on ten faces, ionisation energies were on average 0.4 eV off in HSE06 and 0.8 in r²SCAN, and up to 1.1 and 1.7 too low (MgO), and seven faces' affinities 0.3 and 0.4 eV off on average, and up to 0.9 and 1.2; the surface energy is untested."}, "notes": ["The band edges are the crystal's own, and leave out the face's states in the gap.", "The cut leaves half of one plane on each side, and a face that ends in a whole plane can have very different values.", "The cut breaks 10.2 Bi–O (2.10 to 2.67 Å) bonds per nm², for the two new faces together.", "The slab is bare and stoichiometric. A learned potential (PET-OMat) chose its cut and starting positions, from which r²SCAN relaxed it, with its middle held. A reconstruction may have been missed."], "caution": "Some of these results are doubtful; see the notes after them.", "values": {"surface_energy_J_per_m2": 0.66, "ionisation_energy_eV": 6.88, "electron_affinity_eV": 4.34, "ionisation_energy_hse06_eV": 7.42, "electron_affinity_hse06_eV": 3.99, "gap_at_face_eV": 2.03, "filled_surface_states_above_valence_top_eV": 0.5, "tensile_surface_stress_averaged_over_directions_N_per_m": 0.4, "outer_atoms_move_out_from_slab_middle_A": {"O": 0.04}}, "structure": {"cell": {"a": 12.466, "b": 19.912, "c": 5.921}, "sites": [["Bi", "8d", 0.0993, 0.2015, -0.0005], ["Bi", "8d", 0.1081, 0.0642, 0.3989], ["Bi", "8d", 0.1817, 0.4326, 1], ["Cr", "8d", 0.131, 0.3378, 0.5285], ["O", "4a", 0, 0, 0.2231], ["O", "8d", 0.0104, 0.1568, 0.2768], ["O", "8d", 0.0493, 0.275, 0.5871], ["O", "8d", 0.0679, 0.4088, 0.5349], ["O", "8d", 0.1555, 0.097, 0.0517], ["O", "8d", 0.1867, 0.3279, 0.2794], ["O", "8d", 0.2245, 0.3408, 0.7301], ["O", "8d", 0.2478, 0.4982, 0.2642]], "relaxed_in": "r²SCAN", "starting_structure": "a calculated one from the Materials Project", "slab": {"atoms": 138, "thickness_A": 18.7, "surface_cell": {"a": 5.92, "b": 19.91, "gamma": 90.0}}}, "ground_state": {"method": "r²SCAN", "program": "dft", "energy_above_hull_meV_per_atom": 0, "magnetic_order": "none"}, "notes_on_the_results": {"notes": ["Relaxing moves O atoms by up to 2.4 Å, so the values are of a face that has rearranged, and may no longer end as it was cut.", "The values leave out spin–orbit coupling, which takes the crystal's gap from 2.53 to 2.57 eV, and can move both band edges.", "Another cut of this face gives 0.62 J/m².", "The remaining notes are on the crystal's structure and ground state.", "Without spin–orbit coupling, a wide gap in r²SCAN of an oxide of Bi is typically within about 10% of the measured edge of absorption."]}, "run_times": {"this_property": ["The learned potential PET-OMat, first guess at the structure, which DFT may not use (46 atoms): 10 s on 4 vCPUs (AMD EPYC).", "The learned potential PET-OMat, screening and relaxations of candidate slabs, 4 runs: from 5.4 min (at most 128 atoms, 1 face) to 18 min (at most 200 atoms, 9 faces) on 16 vCPUs, summing to 42 min.", "r²SCAN relaxation in a fixed cell, 8 runs (cell with vacuum): from 50 s (46 atoms, 6 k-points, 9 steps) to 5.4 min (138 atoms, 3 k-points, 12 steps) on 16 vCPUs, summing to 18 min.", "r²SCAN single point, 15 runs: from 17 s (92 atoms, 3 k-points, cell with vacuum) to 3.5 min (138 atoms, 8 k-points, cell with vacuum) on 16 vCPUs (Intel Xeon), summing to 19 min.", "r²SCAN single point with band energies, 4 runs (8 k-points, cell with vacuum): from 3.0 min (92 atoms, bands at 18 k-points) to 7.2 min (138 atoms, bands at 14 k-points) on 16 vCPUs (Intel Xeon), summing to 21 min.", "r²SCAN single point with band energies, 2 runs (46 atoms, bands at 1 k-point): 44 s (12 k-points) and 52 s (16 k-points) on 4 vCPUs (Intel Xeon).", "HSE06 single point with band energies (46 atoms, 16 k-points, bands at 2 k-points): 84 s on 32 vCPUs (AMD EPYC).", "HSE06 single point, 4 runs (cell with vacuum): from 3.1 min to 7.0 min (both of those: 92 atoms, 3 k-points) on 16 vCPUs (Intel Xeon), summing to 20 min.", "Together these used 33 vCPU-hours.", "These runs were for 4 cuts of its faces together."]}}